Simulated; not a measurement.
{"formula": "Ag2ZnSnS4", "space_group": "I-42m", "property": "infrared spectrum", "method": {"name": "r²SCAN, from the harmonic vibrations at Γ and the Born charges", "program": "dft", "known_error": "In our tests of r²SCAN on 200 measured infrared and Raman lines of 41 crystals, half of the frequencies were within 1.6% and nine in ten within 7%, soft ones worst, but no intensity was compared with a measurement."}, "notes": ["By symmetry, the optical modes are 2A1 + 2B1, seen in Raman spectra alone; 4B2 + 6E, seen in both Raman and infrared spectra; and A2, seen in neither.", "The lines are at their harmonic, transverse frequencies. Stability away from Γ wasn't calculated. Only some are described one by one, mostly the strongest. Intensities are areas, averaged over directions and for a mole of the formula as it's written. A relative one has the largest as 100. Brackets give the direction of the field that is absorbed. Only the main shares of the kinetic energy are given. A line with no motion named may still stretch bonds.", "The values leave out spin–orbit coupling.", "The remaining notes are on the crystal's structure and ground state.", "A real form can lie above another if it is made at high pressure or temperature. DFT can also misrank two forms, as r²SCAN puts rutile above anatase, and hcp Co above bcc.", "r²SCAN puts Cu's and Ag's filled d levels too high, so such a compound's gap is typically 0.6 to 1.1 eV too narrow, and can close."], "caution": "The crystal's structure or ground state is in some doubt; see the notes after the results.", "structure": {"cell": {"a": 5.48, "c": 12.211}, "sites": [["Ag", "4d", 0, 0.5, 0.25], ["Zn", "2a", 0, 0, 0], ["Sn", "2b", 0, 0, 0.5], ["S", "8i", 0.2443, 0.2443, 0.1145]], "relaxed_in": "r²SCAN", "starting_structure": "a calculated one from the Materials Project"}, "values": {"infrared_active_lines": 10, "strongest_line_cm-1": 321, "its_intensity_km_per_mol": 616, "total_intensity_km_per_mol": 1911, "highest_polar_longitudinal_frequency_cm-1": 354, "lines": [{"frequency_cm-1": 44, "symmetry": "E (⊥ c)", "relative_intensity": 0, "raman_active": true, "kinetic_energy": "Ag 50%, Sn 20%, Zn 19%"}, {"frequency_cm-1": 137, "symmetry": "B2 (∥ c)", "relative_intensity": 4, "raman_active": true, "kinetic_energy": "Ag 58%, Zn 17%"}, {"frequency_cm-1": 148, "symmetry": "E (⊥ c)", "relative_intensity": 5, "raman_active": true, "kinetic_energy": "Zn 52%, Sn 26%"}, {"frequency_cm-1": 187, "symmetry": "E (⊥ c)", "relative_intensity": 74, "raman_active": true, "kinetic_energy": "S 84%"}, {"frequency_cm-1": 267, "symmetry": "E (⊥ c)", "relative_intensity": 52, "raman_active": true, "kinetic_energy": "S 84%", "motion": "stretches Zn–S"}, {"frequency_cm-1": 287, "symmetry": "B2 (∥ c)", "relative_intensity": 39, "raman_active": true, "kinetic_energy": "S 70%, Zn 26%", "motion": "stretches Zn–S"}, {"frequency_cm-1": 321, "symmetry": "E (⊥ c)", "relative_intensity": 100, "raman_active": true, "kinetic_energy": "S 80%, Sn 20%", "motion": "stretches Sn–S"}, {"frequency_cm-1": 338, "symmetry": "B2 (∥ c)", "relative_intensity": 37, "raman_active": true, "kinetic_energy": "S 80%, Sn 20%", "motion": "stretches Sn–S"}], "all_absorbing_lines_cm-1": [44, 55, 88, 137, 148, 187, 267, 287, 321, 338], "their_relative_intensities": [0, 0, 0, 4, 5, 74, 52, 39, 100, 37]}, "ground_state": {"method": "r²SCAN", "program": "dft", "energy_above_hull_meV_per_atom": 20, "magnetic_order": "none"}, "notes_on_the_results": {"notes": ["The Born charges, as means over directions and each element's atoms, are 1.12 for Ag, 2.08 for Zn, 3.14 for Sn and −1.87 for S.", "The remaining notes are on the crystal's structure and ground state.", "The crystal lies 20 meV per atom above another structure of this formula, one from Alexandria in space group I-4."]}, "run_times": {"this_property": ["r²SCAN DFPT Γ-point phonons, permittivity and Born charges with their ground state (8 atoms, 200 k-points, 960-point k-mesh for the field's response in a reduced basis): 5.9 min on 16 vCPUs (AMD EPYC)."]}}